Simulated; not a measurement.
{"material": "amorphous SiO₂/largely crystalline HfO₂ with an oxide layer of 50% Sc and 50% Zr", "family": "dipole layers between amorphous silica and largely crystalline hafnia", "design": {"dopant": "Sc", "codopant": "Zr", "share": 50}, "added_cations_1e14_per_cm2": {"Sc": 3.63, "Zr": 3.63}, "method": "Learned potentials made this structure. NEP89 quenched the two films, and PET-MAD relaxed them, and then, with every mass set to 25 u, melted the middle of the stack at 5000 K, held it at 3200 K for 4.5 ps, cooled it to 1400 K in 9 ps and then to 100 K, and relaxed it. r²SCAN at 500 eV (PAW, Γ point, dipole correction) then relaxed it for up to 12 steps, towards 0.12 eV/Å. Atoms tagged 0 stayed where the potentials put them, and those tagged 2 moved as one body. The undoped stacks' and crystalline oxides' values were calculated beforehand in the DFT code, with the same PAW files. A threshold shift is the vacuum step of a blank, which is the same stack with a layer of HfO₂, less this stack's.", "check_against_measurements": "This method missed its check: for six elements, differences between mean shifts were 0.32 V off, where 0.25 was allowed and predicting no change gives 0.44. That supports a large change's direction, and not its size. The other quantities are unchecked. Measured with Sc alone, in other stacks: −0.05 V for a whole film of its oxide, with fixed charge taken out (Adachi et al., ECS Transactions 11(4), 157, 2007). No measured shift was compared for Zr.", "limits": "There is no silicon channel, gate metal or fixed charge, and the layer was put at the interface by hand. The potentials have no explicit long-range electrostatics. PET-MAD's energies favour large dipoles more than r²SCAN's do, so it probably exaggerates differences between layers. The slab's free faces can set its gap. The melt's height is fixed by an assumed volume for each oxide, which the added thickness mostly repeats.", "note": "This is one small glass. Its step scatters from glass to glass by 0.6 to 1.2 V, depending on the layer, so only the mean of many is a prediction. A state's shares are as the DFT code divides it among the atoms, and another division would give other shares.", "zero_of_the_shifts": "The blank only adds HfO₂ to HfO₂, which should shift nothing, yet its vacuum step lies 0.26 ± 0.05 V from that of the stack with no layer, for an unknown cause. So the zero of these shifts is unsure by about that much, and those from the blank were mostly more negative than the measured ones. This layer's mean shift is negative from the blank and positive from the stack with no layer, so the calculation doesn't show which way it moves a threshold.", "threshold_shift_of_all_cells_V": {"mean": -0.01, "standard_error": 0.059, "cells": 127, "mean_from_the_stack_with_no_layer": 0.251}, "r2SCAN": {"vacuum_step_hafnia_less_silica_eV": -0.694, "slab_gap_eV": 4.222, "highest_filled_state_shares": {"O": 0.96, "Si": 0.0, "Hf": 0.04, "Sc": 0.0, "Zr": 0.0}, "lowest_empty_state_shares": {"O": 0.32, "Si": 0.01, "Hf": 0.12, "Sc": 0.22, "Zr": 0.32}, "threshold_shift_V": -0.723, "largest_force_left_eV_per_angstrom": 0.232, "dopants": {"Sc": {"effective_coordination_number": 4.87, "oxygen_bond_angstrom": 2.087, "share_of_its_oxygens_on_Si": 0.89, "share_of_its_oxygens_on_Hf": 0.06}, "Zr": {"effective_coordination_number": 5.7, "oxygen_bond_angstrom": 2.103, "share_of_its_oxygens_on_Si": 0.43, "share_of_its_oxygens_on_Hf": 0.62}}, "Si_O_Si_bridges": 39, "oxygens_on_one_Si": 19, "O_O_bonds": 0}, "structure_from_the_learned_potentials": {"cell_angstrom": [10.5, 10.5, 29.0], "elements": "O O O O O O Si O O O O O Si Si O O Si O O Si O O Si Si O O O Si O Si Si O O O O O Si O O O Si O O Si Si Si O Si Si Si Si Si O O Si Si O O O O O Si O O Si O O O O O O O Hf O Hf Hf O Hf Hf Hf O Hf O O O O O O O Hf Hf O Hf Hf O O O O Hf O O O Hf O O O O Hf O O O O O Hf O O O Hf Hf Hf O Hf O O O Hf Hf O O O O O O O O O O Hf Hf O O O Hf O O O O O Sc O O Zr Zr Zr Sc O O Sc O O O O Zr O O Sc", "tags": "1101110100001111010000111111010101100110101000101111100111111001100000012111212122221221212121112122112121121112211121111222212211221222212111221111111111111111111111", "positions_angstrom": [[9.325, 4.932, 13.02], [2.864, 0.306, 13.779], [5.738, 10.232, 6.36], [1.599, 4.715, 11.695], [8.649, 4.437, 16.165], [3.822, 0.754, 11.139], [6.43, 6.566, 7.588], [2.493, 7.301, 11.624], [1.25, 0.537, 7.473], [0.655, 1.933, 5.353], [3.642, 8.702, 6.798], [6.142, 5.999, 9.11], [3.051, 1.337, 12.458], [5.013, 6.646, 10.121], [10.045, 1.372, 9.171], [6.42, 8.181, 13.66], [0.728, 7.141, 7.989], [2.218, 1.73, 9.524], [9.621, 7.134, 5.442], [8.644, 1.46, 8.327], [10.139, 5.967, 7.746], [3.02, 0.403, 5.68], [2.8, 5.75, 11.929], [8.214, 5.504, 11.966], [7.244, 9.726, 11.774], [6.1, 3.03, 11.409], [8.351, 1.725, 11.643], [9.68, 8.288, 15.74], [0.461, 9.756, 5.247], [6.903, 8.14, 12.108], [0.999, 1.764, 8.51], [1.46, 1.714, 12.277], [2.16, 6.698, 7.337], [0.901, 7.442, 9.582], [10.177, 1.683, 14.392], [4.944, 6.432, 6.874], [1.363, 0.512, 5.856], [7.65, 2.41, 9.206], [6.791, 5.443, 12.766], [7.773, 0.113, 8.101], [3.203, 0.418, 9.646], [8.379, 9.39, 5.931], [8.288, 4.378, 10.773], [7.14, 9.61, 6.988], [4.124, 10.233, 6.737], [3.674, 7.267, 7.509], [3.898, 2.482, 13.238], [10.28, 2.947, 6.337], [1.66, 8.372, 10.685], [7.988, 0.421, 12.555], [5.672, 7.988, 15.14], [7.542, 2.897, 10.741], [0.839, 9.235, 11.756], [0.056, 8.493, 7.394], [9.87, 8.713, 5.941], [8.913, 0.659, 14.835], [6.213, 6.553, 15.69], [2.507, 9.473, 9.812], [4.23, 5.5, 11.074], [9.289, 10.229, 13.313], [1.179, 3.98, 14.557], [9.252, 5.818, 6.39], [8.962, 2.128, 6.875], [5.673, 7.731, 11.113], [2.567, 4.844, 14.899], [9.746, 4.379, 5.746], [3.961, 7.389, 9.104], [6.796, 8.162, 7.651], [7.65, 5.815, 6.796], [4.055, 0.388, 8.231], [0.745, 3.134, 7.653], [8.653, 1.692, 16.267], [5.269, 6.759, 22.222], [8.929, 7.266, 14.774], [5.339, 0.009, 17.632], [8.895, 5.677, 17.861], [5.268, 2.875, 23.696], [6.932, 8.152, 19.614], [3.518, 4.171, 23.326], [1.779, 0.565, 18.342], [1.769, 2.875, 23.698], [7.02, 9.422, 23.323], [0.019, 0.392, 21.937], [7.018, 2.921, 21.741], [8.786, 7.587, 20.102], [5.271, 8.127, 23.694], [5.268, 0.067, 23.748], [5.256, 1.436, 15.989], [3.516, 2.92, 21.741], [1.9, 5.694, 18.24], [3.519, 9.421, 23.323], [2.011, 9.584, 19.708], [7.016, 4.171, 23.326], [0.068, 3.323, 19.647], [5.227, 6.955, 20.088], [0.51, 4.365, 17.423], [3.519, 0.393, 21.934], [5.271, 1.786, 20.172], [8.766, 6.757, 22.224], [0.022, 8.172, 21.737], [3.214, 9.84, 17.114], [8.67, 1.62, 20.01], [0.019, 9.419, 23.325], [1.717, 1.775, 20.024], [3.52, 5.644, 21.937], [10.46, 6.034, 19.054], [5.318, 4.297, 19.949], [1.768, 6.757, 22.221], [6.374, 3.794, 14.59], [3.621, 1.539, 18.203], [7.466, 0.985, 14.052], [8.769, 8.126, 23.695], [8.768, 0.068, 23.753], [6.857, 2.956, 19.604], [3.566, 4.455, 18.116], [3.832, 7.024, 17.917], [0.019, 2.919, 21.744], [8.765, 0.604, 18.226], [0.202, 8.091, 19.444], [3.584, 3.026, 19.618], [4.062, 7.961, 14.9], [5.27, 1.508, 22.223], [3.52, 8.17, 21.739], [1.768, 5.317, 23.749], [5.268, 5.317, 23.75], [5.255, 5.604, 18.4], [1.768, 1.507, 22.225], [8.77, 2.876, 23.698], [9.539, 7.584, 17.215], [10.491, 1.96, 18.096], [8.765, 5.317, 23.752], [7.017, 5.643, 21.936], [1.956, 6.922, 20.128], [7.022, 8.172, 21.738], [1.768, 8.125, 23.692], [7.021, 0.395, 21.936], [1.769, 0.066, 23.751], [3.472, 8.253, 19.566], [0.018, 4.171, 23.328], [6.419, 4.031, 17.692], [7.112, 6.556, 18.344], [8.676, 4.123, 19.266], [8.77, 1.508, 22.227], [0.016, 5.643, 21.938], [9.059, 9.856, 15.858], [1.798, 4.259, 19.811], [8.181, 7.145, 11.688], [3.303, 5.392, 13.49], [5.324, 4.028, 12.887], [5.885, 9.207, 16.22], [0.742, 8.712, 15.183], [0.039, 2.88, 16.17], [3.434, 1.772, 15.324], [6.829, 2.821, 16.186], [7.716, 5.659, 14.705], [2.211, 6.007, 15.958], [1.511, 7.753, 17.85], [0.827, 10.332, 13.308], [10.347, 9.93, 18.534], [6.808, 1.542, 18.04], [1.65, 1.568, 16.284], [3.559, 3.743, 15.521], [2.528, 8.143, 16.125], [5.106, 9.422, 19.319], [7.456, 9.64, 18.427], [0.394, 3.562, 12.725]]}, "structure_after_r2SCAN": {"cell_angstrom": [10.5, 10.5, 29.0], "elements": "O O O O O O Si O O O O O Si Si O O Si O O Si O O Si Si O O O Si O Si Si O O O O O Si O O O Si O O Si Si Si O Si Si Si Si Si O O Si Si O O O O O Si O O Si O O O O O O O Hf O Hf Hf O Hf Hf Hf O Hf O O O O O O O Hf Hf O Hf Hf O O O O Hf O O O Hf O O O O Hf O O O O O Hf O O O Hf Hf Hf O Hf O O O Hf Hf O O O O O O O O O O Hf Hf O O O Hf O O O O O Sc O O Zr Zr Zr Sc O O Sc O O O O Zr O O Sc", "tags": "1101110100001111010000111111010101100110101000101111100111111001100000012111212122221221212121112122112121121112211121111222212211221222212111221111111111111111111111", "positions_angstrom": [[9.403, 5.139, 12.749], [3.053, 0.372, 13.714], [5.738, 10.232, 6.36], [1.727, 4.778, 11.53], [8.859, 4.668, 15.84], [3.921, 0.812, 11.089], [6.43, 6.566, 7.588], [2.595, 7.381, 11.553], [1.25, 0.537, 7.473], [0.655, 1.933, 5.353], [3.642, 8.702, 6.798], [6.142, 5.999, 9.11], [3.222, 1.443, 12.437], [5.077, 6.734, 10.095], [10.041, 1.372, 9.172], [6.835, 8.139, 13.468], [0.728, 7.141, 7.989], [2.225, 1.751, 9.511], [9.621, 7.134, 5.442], [8.644, 1.46, 8.327], [10.139, 5.967, 7.746], [3.02, 0.403, 5.68], [2.89, 5.824, 11.808], [8.314, 5.642, 11.646], [7.429, 9.853, 11.621], [6.111, 3.214, 11.194], [8.373, 1.919, 11.436], [9.972, 8.611, 15.53], [0.461, 9.756, 5.247], [7.102, 8.252, 11.863], [0.999, 1.764, 8.51], [1.63, 1.806, 12.254], [2.16, 6.698, 7.337], [0.922, 7.442, 9.569], [10.106, 2.3, 14.053], [4.944, 6.432, 6.874], [1.363, 0.512, 5.856], [7.61, 2.474, 9.049], [6.891, 5.628, 12.435], [7.773, 0.113, 8.101], [3.231, 0.457, 9.644], [8.379, 9.39, 5.931], [8.361, 4.49, 10.494], [7.14, 9.61, 6.988], [4.124, 10.233, 6.737], [3.674, 7.267, 7.509], [4.077, 2.594, 13.174], [10.28, 2.947, 6.337], [1.699, 8.395, 10.63], [8.127, 0.612, 12.35], [5.962, 8.117, 14.883], [7.547, 3.052, 10.545], [0.849, 9.219, 11.693], [0.056, 8.493, 7.394], [9.87, 8.713, 5.941], [9.115, 1.016, 14.548], [6.364, 6.681, 15.549], [2.526, 9.516, 9.786], [4.335, 5.576, 11.01], [9.55, 10.644, 13.035], [1.266, 4.351, 14.34], [9.252, 5.818, 6.39], [8.962, 2.128, 6.875], [5.771, 7.887, 10.987], [2.701, 5.088, 14.739], [9.746, 4.379, 5.746], [3.961, 7.389, 9.104], [6.796, 8.162, 7.651], [7.65, 5.815, 6.796], [4.055, 0.388, 8.231], [0.745, 3.134, 7.653], [8.87, 1.939, 16.017], [5.531, 7.281, 21.855], [9.194, 7.405, 14.795], [5.832, 0.252, 17.182], [9.208, 6.09, 17.437], [5.53, 3.397, 23.328], [7.224, 8.568, 19.258], [3.78, 4.693, 22.958], [1.928, 1.106, 18.063], [2.031, 3.398, 23.33], [7.282, 9.944, 22.956], [0.281, 0.914, 21.57], [7.28, 3.444, 21.374], [9.067, 8.04, 19.777], [5.533, 8.65, 23.326], [5.53, 0.59, 23.38], [5.552, 1.714, 15.73], [3.779, 3.443, 21.373], [2.144, 6.168, 17.855], [3.781, 9.944, 22.956], [2.361, 10.105, 19.296], [7.278, 4.694, 22.958], [0.321, 3.917, 19.327], [5.5, 7.436, 19.688], [0.714, 4.841, 17.058], [3.781, 0.916, 21.566], [5.462, 2.3, 19.775], [9.029, 7.28, 21.856], [0.284, 8.694, 21.37], [3.624, 10.382, 16.603], [8.896, 2.13, 19.718], [0.281, 9.941, 22.957], [1.939, 2.302, 19.704], [3.782, 6.166, 21.569], [10.717, 6.42, 18.739], [5.592, 4.825, 19.53], [2.03, 7.28, 21.854], [6.56, 4.086, 14.315], [3.589, 2.242, 17.671], [7.6, 1.144, 13.842], [9.031, 8.649, 23.327], [9.03, 0.59, 23.385], [7.072, 3.453, 19.251], [3.836, 5.038, 17.756], [4.183, 7.62, 17.459], [0.282, 3.441, 21.376], [9.025, 1.09, 18.01], [0.455, 8.528, 19.066], [3.836, 3.573, 19.225], [4.389, 8.188, 14.542], [5.532, 2.03, 21.855], [3.782, 8.693, 21.371], [2.03, 5.839, 23.381], [5.53, 5.84, 23.383], [5.561, 6.111, 17.899], [2.031, 2.03, 21.858], [9.032, 3.399, 23.331], [9.88, 8.093, 17.082], [10.679, 2.482, 17.84], [9.027, 5.839, 23.384], [7.279, 6.166, 21.568], [2.22, 7.429, 19.749], [7.284, 8.694, 21.37], [2.03, 8.648, 23.325], [7.283, 0.918, 21.568], [2.032, 0.589, 23.383], [3.763, 8.732, 19.21], [0.28, 4.694, 22.96], [6.609, 4.405, 17.318], [7.453, 6.98, 17.997], [8.9, 4.611, 18.863], [9.033, 2.031, 21.859], [0.278, 6.166, 21.57], [9.388, 10.17, 15.482], [2.091, 4.775, 19.448], [8.34, 7.28, 11.335], [3.469, 5.524, 13.333], [5.394, 4.212, 12.693], [6.299, 9.369, 15.857], [1.001, 8.948, 14.878], [0.168, 3.284, 15.874], [3.583, 1.911, 15.335], [7.065, 3.134, 15.904], [7.903, 5.877, 14.367], [2.466, 6.385, 15.673], [1.831, 8.239, 17.483], [1.05, 10.361, 13.179], [10.593, 10.413, 18.3], [7.08, 1.933, 17.771], [1.606, 1.731, 15.923], [3.572, 3.916, 15.39], [2.907, 8.597, 15.788], [5.413, 9.884, 18.922], [7.768, 10.026, 18.018], [0.468, 3.669, 12.588]]}, "run_times": ["melt and quench of 2 cells with the learned potential PET-MAD, 64 runs (166 atoms): 2,042 to 5,586 s each on 4 vCPUs (AMD EPYC, Intel Xeon).", "r²SCAN relaxation, 128 runs (166 atoms): 121 to 901 s each on 16 vCPUs (AMD EPYC, Intel Xeon).", "HSE06 single point, 4 runs (166 atoms): 577 to 1,641 s each on 16 vCPUs (AMD EPYC, Intel Xeon)."]}